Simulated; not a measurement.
{"formula": "Y2Ag2Te3Se", "space_group": "Cm", "property": "Bader charges", "method": {"name": "r²SCAN+rVV10, with Bader's analysis of the density", "program": "our DFT code", "known_error": "In our tests on over 100 crystals, our DFT code's and VASP's mean charges of an element differed by 0.01 e in the median, and by about 0.3 e at most, in perchlorates, where our DFT code's match a calculation with all the electrons."}, "notes": ["A Bader charge is not an oxidation state: in a salt it's usually smaller, and in an alloy it also counts how the atoms share the space.", "Our own script averages the atoms' charges, and gives any maximum of the density on a bond between two like atoms of a non-metal or metalloid to those atoms.", "The values leave out spin–orbit coupling.", "The remaining notes are on the crystal's structure and ground state.", "r²SCAN+rVV10 puts Cu's and Ag's filled d levels too high, so such a compound's gap is typically 0.6 to 1.1 eV too narrow, and can close."], "values": {"mean_charges_e": {"Ag": 0.15, "Y": 1.89, "Te": -0.97, "Se": -1.17}, "mean_basin_volumes_Å3": {"Ag": 22.7, "Y": 15.9, "Te": 38.1, "Se": 32.4}}, "structure": {"cell": {"a": 9.727, "b": 10.187, "c": 4.517, "beta": 90.65}, "sites": [["Ag", "4b", 0, 0.2469, 0], ["Y", "2a", 0.2513, 0, 0.184], ["Y", "2a", 0.7235, 0, 0.7722], ["Te", "2a", 0.9422, 0, 0.2703], ["Te", "4b", 0.2483, 0.2047, 0.6934], ["Se", "2a", 0.5408, 0, 0.2542]], "relaxed_in": "r²SCAN+rVV10", "starting_structure": "a calculated one from the Open Quantum Materials Database"}, "ground_state": {"method": "r²SCAN+rVV10", "program": "our DFT code", "energy_above_hull_meV_per_atom": 26, "magnetic_order": "none"}, "run_times": {"this_property": ["Our DFT code, r²SCAN+rVV10 single point with Bader charges (8 atoms, 168 k-points): 40 s on 4 vCPUs (AMD EPYC)."]}}